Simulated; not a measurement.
{"formula": "Ta3AsTe3", "space_group": "P6_3/m", "property": "orbital make-up of the electronic states", "method": {"name": "r²SCAN, with Löwdin's projections of the states", "program": "our DFT code", "known_error": "In our tests on 61 crystals, our DFT code and VASP agreed within 0.05 eV on a centre and 1 point on a share nine times in ten, but another choice of orbitals often changes a share by 10 to 60% of itself, and typically moves a centre by 0.1 eV, or by 0.3 for an early metal's d and 0.7 for a metal's p."}, "notes": ["Our DFT code projects the states on free atoms' orbitals, made orthogonal by Löwdin's method, and our own script averages over energy, so counts and shares are approximate.", "A shell's centre is the mean energy of the middle 80% of its filled states, over all its element's atoms, and its marks are the means around their 10% and 90% points. Its count includes its share of the bonds, so a formally empty shell has one too.", "Energies are from the Fermi level, and states are counted down to −17 eV. A shell may have gaps between its marks, so its centre is a mean and needn't be a level. Weight in a distant band can pull a mark far out, and the centre too.", "Densities of states are of both spins, and are converged to about 5%, except beside narrow peaks and in dips. Those at the Fermi level are averaged over about 0.1 eV, so beside a steep edge they take in its tail.", "The rest of the states lies in shells that aren't named, such as most elements' outer s, or in no orbital, as between the atoms. Most metals' empty p shells aren't projected on, so their neighbours' counts and shares take in part of that weight.", "These states are calculated without spin–orbit coupling, which would split Ta 5d and Te 5p."], "structure": {"cell": {"a": 10.44, "c": 3.543}, "sites": [["Ta", "6h", 0.5048, 0.1225, 0.25], ["As", "2c", "1/3", "2/3", 0.25], ["Te", "6h", 0.3264, 0.2748, 0.25]], "relaxed_in": "r²SCAN", "starting_structure": "a calculated one, made by putting other elements into a structure from the Materials Project or the Crystallography Open Database and relaxing it with the learned potential PET-OMat"}, "values": {"filled_shells": {"Ta 5d": {"electrons_per_atom": 4.2, "centre_eV": -2.84, "lower_mark_eV": -7.6, "upper_mark_eV": -0.7}, "As 4s": {"electrons_per_atom": 1.5, "centre_eV": -12.14, "lower_mark_eV": -13.1, "upper_mark_eV": -9.5}, "As 4p": {"electrons_per_atom": 3.7, "centre_eV": -4.28, "lower_mark_eV": -6.5, "upper_mark_eV": -2.0}, "Te 5s": {"electrons_per_atom": 1.8, "centre_eV": -12.12, "lower_mark_eV": -13.2, "upper_mark_eV": -7.6}, "Te 5p": {"electrons_per_atom": 4.2, "centre_eV": -3.9, "lower_mark_eV": -6.1, "upper_mark_eV": -1.7}}, "states_at_the_fermi_level_per_eV_per_atom": 0.24, "mean_states_per_eV_per_atom_in_ranges_from_the_fermi_level": {"−1.5 to 0 eV": 0.48, "−0.3 to 0 eV": 0.24, "0 to 0.3 eV": 0.38, "0 to 1.5 eV": 0.49}, "shares_at_the_fermi_level_percent": {"Ta 5d": 77, "Te 5p": 13, "As 4p": 6, "Te 5s": 1, "the rest": 4}, "states_at_the_fermi_level_per_eV_per_atom_of_its_element": {"Ta 5d": 0.43, "As 4s": 0.003, "As 4p": 0.093, "Te 5s": 0.003, "Te 5p": 0.072}}, "ground_state": {"method": "r²SCAN", "program": "our DFT code", "energy_above_hull_meV_per_atom": 28, "magnetic_order": "none"}, "notes_on_the_results": {"notes": ["Within 1.5 eV of the Fermi level the density of states, per eV and atom and averaged over about 0.1 eV, is highest (0.76) at +0.95 eV. It stays above half of that from +0.18 to +1.23 eV. Within 1.5 eV of the Fermi level it is lowest (0.22) at −0.10 eV."]}, "run_times": {"this_property": ["Our DFT code, r²SCAN single point with density of states (14 atoms, 160 k-points, 1,216-point k-mesh for the density of states): 36 s on 16 vCPUs (AMD EPYC)."]}}